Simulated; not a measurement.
{"title": "The resistivity that dilute Mo adds to Al", "method": "Plane-wave PAW DFT in our DFT code, at 570 eV with a Fermi–Dirac smearing of 0.1 eV. In a small cell of 64 sites, r²SCAN relaxed each defect from one or more shaken starts with no symmetry, and the lowest end was searched for lower electronic and magnetic states in each functional but LAK, which is run without spin, and only where r²SCAN finds no moment. A moment that gains under 0.01 eV is dropped. That form, and up to two within 0.2 eV of it, were then relaxed with their symmetry held in a large cell of 216 sites at the crystal's own lattice, which chose between them. The resistivity is that of a lone defect in the infinite metal, to all orders in the large cell's self-consistent potential (on 4×4×4 k-points), and is averaged over its equivalent sites and orientations. One at.% is one defect for each 100 of the crystal's atoms. PBEsol, RPBE and LAK take the same structure, scaled to their own volume of the crystal. It's the cold, dilute limit, with no phonons, clusters or Kondo effect, and with no spin–orbit coupling unless that is named.", "our tests": "In our r²SCAN tests on about ten symmetric defects in six good metals, a denser mesh or a smearing of 0.04 eV changed the resistivity by at most 2%, and a cell of half the size by at most 4% (or 5% for one very weak scatterer). On 28 impurities' places, about twice as many fresh starts of the same kinds found nothing lower by more than about 0.01 eV, but other kinds of start often did. The functionals' spread is no bound on the error. Where H, B, C, N, O, F, P, S, Cl or Ar stands for a host atom, it was also searched from farther off that site. That found a lower form or pair at about one site in five, as their records say. Other guests had that search only in a few roomy hosts. About 600 of the searched sites also had a wider search in VASP, which led to a still lower form or pair at about 4% of them, so some of the rest probably have one too.", "lab check": "This method passed its lab check on elemental metals. The main method differed from the measured residual resistivities of 67 solutes and vacancies, in 12 elemental metals, by 30% on average, where our limit for passing is 35%. The 6 vacancies were off by a factor of 1.6 on average (5 too high), and the 12 solutes in cobalt by a factor of 1.6 on average (11 too low). The worst was a magnetic solute, too low by a factor of 4.9 in r²SCAN, but within a quarter in three other functionals. The main method differed from 6 less certain values, among them Ru's only two, by a factor of 2.3 on average. We found no measurement for Rh, Ir or a compound.", "host": {"formula": "Al", "structure": "fcc", "space group": "Fm-3m (225)", "a, b and c in r²SCAN, Å": [3.995, 3.995, 3.995]}, "defects": [{"defect": "Mo on the Al site", "the added resistivity in the dilute limit, in µΩ·cm per at.%, as a mean over directions": {"r²SCAN": 8.04, "PBEsol": 7.57, "RPBE": 7.53, "LAK": 8.46}, "the methods' range, as % of their mean": 12, "that resistivity from the small cell, in r²SCAN": {"relaxed": 8.0, "with the host's atoms left on their sites": 8.04}, "the relaxed defect, in r²SCAN": {"nearest atoms' distances from it, Å (and those of their sites in the perfect crystal)": ["12 Al at 2.77 (2.83)"], "largest move of a host atom, Å": 0.05, "swelling of the crystal at a fixed number of sites, Å³, from the stress": -2.8}, "search": {"starts": 1}}], "series": ["The resistivity of Mo in place of an atom in conductors for wiring", "The resistivity of foreign atoms on the Al site of Al"], "structures, in r²SCAN": {"crystal": {"primitive vectors, Å": [[0.0, 1.9977, 1.9977], [1.9977, 0.0, 1.9977], [1.9977, 1.9977, 0.0]], "atoms, Å": ["Al 0 0 0"], "supercell, in primitive vectors": [[6, 0, 0], [0, 6, 0], [0, 0, 6]]}, "Mo on the Al site": {"place in the crystal, Å": [0.0, 0.0, 0.0], "nearest atoms, from there": ["Mo 0 0 0", "Al 1.962 1.962 0", "Al -1.962 -1.962 0", "Al 1.962 0 1.962", "Al 0 -1.962 1.962", "Al -1.962 0 -1.962", "Al 0 1.962 -1.962", "Al 0 1.962 1.962", "Al -1.962 0 1.962", "Al -1.962 1.962 0", "Al 0 -1.962 -1.962", "Al 1.962 0 -1.962", "Al 1.962 -1.962 0", "Al 0 0 4.035", "Al 0 4.035 0", "Al -4.035 0 0", "Al 4.035 0 0", "Al 0 -4.035 0", "Al 0 0 -4.035"]}}, "run_times": ["r²SCAN relaxation of the perfect crystal in our DFT code (1 atoms): 3 s on 8 vCPUs (AMD EPYC).", "r²SCAN relaxations from several starts, without symmetry, in our DFT code (64 atoms): 111 s on 16 vCPUs (AMD EPYC).", "r²SCAN search for lower electronic states in our DFT code (64 atoms): 88 s on 16 vCPUs (AMD EPYC).", "PBEsol stresses of the perfect crystal, for its volume, in our DFT code (1 atoms): 5 s on 8 vCPUs (AMD EPYC).", "PBEsol search for lower electronic states in our DFT code (64 atoms): 39 s on 16 vCPUs (AMD EPYC).", "RPBE stresses of the perfect crystal, for its volume, in our DFT code (1 atoms): 6 s on 8 vCPUs (AMD EPYC).", "RPBE search for lower electronic states in our DFT code (64 atoms): 41 s on 16 vCPUs (AMD EPYC).", "r²SCAN relaxation in our DFT code (216 atoms): 57 s on 16 vCPUs (AMD EPYC).", "r²SCAN residual resistivity in our DFT code, 3 runs (64 to 216 atoms): 32 to 182 s each on 16 vCPUs (AMD EPYC, Intel Xeon).", "PBEsol residual resistivity in our DFT code (216 atoms): 143 s on 16 vCPUs (AMD EPYC).", "RPBE residual resistivity in our DFT code (216 atoms): 171 s on 16 vCPUs (AMD EPYC).", "LAK stresses of the perfect crystal, for its volume, in our DFT code (1 atoms): 6 s on 8 vCPUs (AMD EPYC).", "LAK residual resistivity in our DFT code (216 atoms): 158 s on 16 vCPUs (AMD EPYC).", "r²SCAN single point on the perfect supercell in our DFT code, 2 runs (64 to 216 atoms): 6 to 13 s each on 16 vCPUs (AMD EPYC).", "PBEsol single point on the perfect supercell in our DFT code (216 atoms): 13 s on 16 vCPUs (AMD EPYC).", "RPBE single point on the perfect supercell in our DFT code (216 atoms): 14 s on 16 vCPUs (AMD EPYC).", "r²SCAN stresses of the perfect crystal, for its volume, in our DFT code (1 atoms): 4 s on 8 vCPUs (AMD EPYC)."]}